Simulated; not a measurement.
{"material": "amorphous HfO₂", "defect": "In in place of Hf", "method": "These results are calculated by density functional theory, in the hybrid HSE06 unless a key names another functional. The film is modelled by 6 periodic cells, with no surface, which were chosen from 12 for a low energy and a wide gap. First the learned potential PET-MAD-S 1.6 quenched them from the melt at about 70 K/ps, with springs to keep hot anions from pairing. r²SCAN then aged each by keeping whichever of over 100 local disturbances lowered it, and r²SCAN+rVV10 relaxed it to zero stress. Plain r²SCAN then relaxed its atoms once more. Each site is a random Hf atom of a cell. The film only relaxes about the defect, and isn't melted or annealed with it, so an impurity that was there during growth may be bonded otherwise. Our plane-wave PAW DFT code relaxed each charge at fixed volume and spin, first in r²SCAN (500 eV) from distorted starts and from the neighbouring charges' structures, and then in HSE06 (450 eV) from the best of those, at Γ. Spin–orbit coupling and zero-point motion are left out. Charged cells have Kumagai and Oba's correction, and vertical levels that of Gake et al., both in our own code, with the film's dielectric constants from perturbation theory in r²SCAN, at Γ in one to three of its cells.", "known_error": "In our tests, mostly on vacancies, H and main-group guests in oxides and nitrides, a site's thermodynamic level in HSE06 moved by 0.05 eV in VASP at the same structures (root mean square), by 0.2 in a cell four times as large, and by 0.2 with 60% more starts, which moved a mean of six sites by 0.1. Most hardly moved, and a few by 1 eV or more. Those starts moved HSE06's vertical levels by 0.4 eV, and formation energies in both HSE06 and r²SCAN by 0.2, apart from two sites in Si₃N₄. Where we compared them, HSE06's gaps of such cells lay from about 1.5 eV under measured ones (SiO₂ and AlN) to about 1 over (Nb₂O₅), so whether a level near an edge is in a real film's gap isn't settled.", "check_against_measurements": "In HSE06, eleven vertical levels in amorphous oxides were 0.9 eV from measured absorption, photoemission and detrapping energies (root mean square), which misses our bar of 0.6, though an absorption also has the attraction that these leave out. The error in a change was 1.2 eV, against 2.1 for predicting none. HSE06's thermodynamic levels in two silicate glasses failed against redox potentials in melts: under 80% of pairs were in order, and changes were worse than predicting none. A melt compensates each charge and these cells don't, and the errors follow the defect's charge, by about 1 eV for each unit.", "definitions": "A level is the Fermi level at which two relaxed charges are equal in energy, whatever barrier lies between them. A vertical level keeps the atoms of its first charge, and has no attraction between electron and hole. Each method's edges are its own highest filled and lowest empty levels of the same cell with nothing added. They can be tail states, and they and the film's own traps can lie on the miscoordinated atoms that a fast quench leaves. U is the level at which a charge gains an electron less that at which it loses one. It is given only at sites where every carrier is on or beside the defect, and the spin on the In changes in both steps with no bond between anions made or broken, so its mean needn't be the difference of the mean levels. A carrier counts as spread if under about half of it lies in a sphere of 15 atoms' volume. So small a cell can't hold a shallow, hydrogen-like state. A state with no unpaired electron is spin-restricted. Each method has its own state of each charge, which is the lowest that it found, except that one with a spread carrier has to be 0.7 eV lower to count, and one with a carrier trapped elsewhere 0.5 eV. Charges that weren't tried can be lower, as the film itself can trap further carriers. A bond is any contact within 0.45 Å of the covalent radii's sum that no third atom bridges at over 80°. Formation energies have the Fermi level at the method's own valence edge, and exchange atoms with tetragonal In and hcp Hf. They leave out what the glass itself gained, where undoing the defect shows a gain. If the In held all the change, its formal valence would be the charge plus 4.", "charges_tried": ["0", "−1", "−2", "−3"], "sites": 6, "levels": [{"charges": "0/−1", "above_valence_edge_in_hse06_ev": {"mean": 0.84, "standard_deviation": 0.19, "sites": 6}, "below_conduction_edge_in_hse06_ev": {"mean": 4.78, "standard_deviation": 0.19, "sites": 6}, "above_valence_edge_by_site_in_hse06_ev": [0.58, 0.76, 1.12, 0.97, 0.76, 0.84], "above_valence_edge_in_r2scan_ev": {"mean": 0.21, "standard_deviation": 0.19, "sites": 6}, "notes_on_hse06": ["At all 6 sites the spin changes on the atoms beside the In, and hardly on the In itself."]}, {"charges": "−1/−2", "above_valence_edge_in_hse06_ev": {"mean": 4.85, "standard_deviation": 0.25, "sites": 6}, "below_conduction_edge_in_hse06_ev": {"mean": 0.77, "standard_deviation": 0.26, "sites": 6}, "above_valence_edge_by_site_in_hse06_ev": [5.31, 4.76, 4.75, 4.57, 4.79, 4.92], "above_valence_edge_in_r2scan_ev": {"mean": 4.0, "standard_deviation": 0.26, "sites": 6}}, {"charges": "−2/−3", "above_valence_edge_in_hse06_ev": {"mean": 3.95, "standard_deviation": 0.4, "sites": 6}, "below_conduction_edge_in_hse06_ev": {"mean": 1.66, "standard_deviation": 0.48, "sites": 6}, "above_valence_edge_by_site_in_hse06_ev": [4.24, 4.39, 3.61, 3.67, 3.51, 4.31], "above_valence_edge_in_r2scan_ev": {"mean": 3.2, "standard_deviation": 0.42, "sites": 6}}, {"charges": "−1/−3", "above_valence_edge_in_hse06_ev": {"mean": 4.4, "standard_deviation": 0.28, "sites": 6}, "below_conduction_edge_in_hse06_ev": {"mean": 1.22, "standard_deviation": 0.35, "sites": 6}, "above_valence_edge_by_site_in_hse06_ev": [4.77, 4.57, 4.18, 4.12, 4.15, 4.61], "above_valence_edge_in_r2scan_ev": {"mean": 3.6, "standard_deviation": 0.31, "sites": 6}}], "vertical_levels": [{"from_charge": "0", "to_charge": "−1", "above_valence_edge_in_hse06_ev": {"mean": 2.62, "standard_deviation": 0.5, "sites": 6}, "below_conduction_edge_in_hse06_ev": {"mean": 2.99, "standard_deviation": 0.52, "sites": 6}, "above_valence_edge_by_site_in_hse06_ev": [2.14, 2.24, 2.74, 3.4, 2.26, 2.96]}, {"from_charge": "−1", "to_charge": "0", "above_valence_edge_in_hse06_ev": {"mean": -0.03, "sites": 1}, "below_conduction_edge_in_hse06_ev": {"mean": 5.78, "sites": 1}, "above_valence_edge_by_site_in_hse06_ev": [null, null, -0.03, null, null, null], "notes_on_hse06": ["At 5 of the 6 sites there is no value, as a carrier lay away from the defect, the orbital nearest the gap wasn't the defect's, the changed state wasn't found on it, or a calculation failed. The mean leaves such sites out.", "At 1 of the 6 sites it lies within the valence band."]}, {"from_charge": "−2", "to_charge": "−1", "above_valence_edge_in_hse06_ev": {"mean": 3.06, "standard_deviation": 0.47, "sites": 6}, "below_conduction_edge_in_hse06_ev": {"mean": 2.56, "standard_deviation": 0.56, "sites": 6}, "above_valence_edge_by_site_in_hse06_ev": [3.22, 3.45, 2.3, 3.08, 2.75, 3.54]}, {"from_charge": "−2", "to_charge": "−3", "above_valence_edge_in_hse06_ev": {"mean": 5.31, "standard_deviation": 0.27, "sites": 6}, "below_conduction_edge_in_hse06_ev": {"mean": 0.31, "standard_deviation": 0.37, "sites": 6}, "above_valence_edge_by_site_in_hse06_ev": [5.39, 5.52, 4.82, 5.46, 5.17, 5.51], "notes_on_hse06": ["At 1 of the 6 sites it lies within the conduction band."]}, {"from_charge": "−3", "to_charge": "−2", "above_valence_edge_in_hse06_ev": {"mean": 2.66, "standard_deviation": 0.45, "sites": 6}, "below_conduction_edge_in_hse06_ev": {"mean": 2.96, "standard_deviation": 0.54, "sites": 6}, "above_valence_edge_by_site_in_hse06_ev": [3.1, 3.22, 2.37, 2.3, 2.13, 2.82]}], "u_by_charge_in_hse06_ev": {"−2": {"mean": -0.9, "standard_deviation": 0.34, "sites": 6}}, "states_in_hse06": [{"charge": "0", "sites_by_where_its_carriers_lie": {"on or beside the defect": 6}, "sites_where_it_is_the_lowest_of_the_charges_tried_somewhere_in_the_gap": 6, "sites_by_unpaired_electrons": {"1": 6}, "sites_by_element_with_most_spin": {"O": 6}, "spin_on_the_added_In_where_the_state_has_unpaired_electrons": {"mean": -0.01, "standard_deviation": 0.0, "sites": 6}, "bonds_of_the_added_In": {"O": {"mean_number": 6.2, "mean_length_angstrom": 2.2}}, "formation_energy_in_r2scan_ev": {"mean": 7.76, "standard_deviation": 0.34, "sites": 6}}, {"charge": "−1", "sites_where_it_is_the_lowest_of_the_charges_tried_somewhere_in_the_gap": 6, "sites_by_unpaired_electrons": {"0": 6}, "bonds_of_the_added_In": {"O": {"mean_number": 6.3, "mean_length_angstrom": 2.21}}, "formation_energy_in_r2scan_ev": {"mean": 7.97, "standard_deviation": 0.29, "sites": 6}}, {"charge": "−2", "sites_by_where_its_carriers_lie": {"on or beside the defect": 6}, "sites_where_it_is_the_lowest_of_the_charges_tried_somewhere_in_the_gap": 0, "sites_by_unpaired_electrons": {"1": 6}, "sites_by_element_with_most_spin": {"In": 6}, "spin_on_the_added_In_where_the_state_has_unpaired_electrons": {"mean": 0.43, "standard_deviation": 0.03, "sites": 6}, "bonds_of_the_added_In": {"O": {"mean_number": 5.2, "mean_length_angstrom": 2.28}, "Hf": {"mean_number": 0.2, "mean_length_angstrom": 3.37}}, "formation_energy_in_r2scan_ev": {"mean": 11.97, "standard_deviation": 0.48, "sites": 6}}, {"charge": "−3", "sites_by_where_its_carriers_lie": {"on or beside the defect": 6}, "sites_where_it_is_the_lowest_of_the_charges_tried_somewhere_in_the_gap": 6, "sites_by_unpaired_electrons": {"0": 6}, "bonds_of_the_added_In": {"O": {"mean_number": 3.7, "mean_length_angstrom": 2.32}, "Hf": {"mean_number": 0.8, "mean_length_angstrom": 3.04}}, "formation_energy_in_r2scan_ev": {"mean": 15.17, "standard_deviation": 0.75, "sites": 6}}], "film": {"cells": 6, "atoms_in_a_cell": {"Hf": 36, "O": 72}, "atoms_of_all_its_cells_by_number_of_bonds_in_r2scan": {"Hf": {"5": 4, "6": 77, "7": 113, "8": 20, "9": 2}, "O": {"2": 9, "3": 265, "4": 152, "5": 6}}, "density_in_r2scan_rvv10_g_per_cm3": 9.64, "static_dielectric_constant_in_r2scan": 19.14, "electronic_dielectric_constant_in_r2scan": 4.52, "gap_in_hse06_ev": 5.62, "gap_in_r2scan_ev": 4.49, "cells_found_to_trap_one_hole_stably_with_nothing_added_in_hse06": "6 of 6", "level_of_that_hole_above_valence_edge_in_hse06_ev": {"mean": 1.0, "standard_deviation": 0.14, "sites": 6}, "cells_found_to_trap_one_electron_stably_with_nothing_added_in_hse06": "5 of 5", "level_of_that_electron_above_valence_edge_in_hse06_ev": {"mean": 5.04, "standard_deviation": 0.13, "sites": 5}}, "run_times": ["a batch of r²SCAN relaxations in our DFT code, 108 runs (108 atoms): 16 to 976 s each on 16 vCPUs (AMD EPYC, Intel Xeon).", "a batch of HSE06 relaxations in our DFT code, 36 runs (108 atoms): 52 to 1,486 s each on 16 vCPUs (AMD EPYC, Intel Xeon).", "a batch of HSE06 single points in our DFT code, 6 runs (108 atoms): 266 to 513 s each on 16 vCPUs (AMD EPYC)."]}